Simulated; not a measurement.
{"formula": "Mo9Se11", "space_group": "Cmcm", "property": "phonon spectrum", "method": {"name": "harmonic phonons by finite displacements in r²SCAN", "program": "Our DFT code for the forces and phonopy 4.13 for the interpolation, with our own scripts for the force constants and sums", "known_error": "In our tests of r²SCAN, 11 of 136 crystals with a measured structure had an imaginary mode, and in 7 crystals whose lowest mode was at 20i to 73i cm⁻¹, VASP's lay within 9 cm⁻¹ of it."}, "notes": ["The force constants are from frozen waves at 6 distinct wavevectors, on a superlattice that is at least 17 Å across.", "The electrons are smeared by 0.15 eV, which weakens any anomaly that comes from the Fermi surface.", "The zone's boundary is listed only where a wave doubles the cell.", "The k-points can move a metal's low modes far: in our tests a denser mesh raised one by half in one metal, and made a large imaginary one real in another.", "The spectrum is that of this magnetic state, and weak moments that the real metal lacks could hide an instability.", "The dispersion's lines are in the reciprocal axes of the conventional cell, and run from Γ up to the wave that doubles the primitive cell. A point with * is interpolated, which is least sure for the lowest branches, and can make a real mode imaginary. Only the lowest and the highest modes are listed, and … stands for the rest.", "A negative frequency is an imaginary one.", "Wavevectors q are in the reciprocal axes of the conventional cell.", "The remaining notes are on the crystal's structure and ground state.", "A real form can lie above another if it is made at high pressure or temperature. DFT can also misrank two forms, as r²SCAN puts rutile above anatase, and hcp Co above bcc."], "caution": "Some of these results are doubtful; see the notes after them.", "structure": {"cell": {"a": 12.064, "b": 13.185, "c": 11.221}, "sites": [["Mo", "4c", 0, 0.1462, 0.25], ["Mo", "8f", 0, 0.3202, 0.13], ["Mo", "8g", 0.1881, 0.3788, 0.25], ["Mo", "16h", 0.1898, 0.2071, 0.1302], ["Se", "4c", 0, 0.4879, 0.25], ["Se", "8f", 0, 0.1495, 0.019], ["Se", "8g", 0.1442, 0.763, 0.25], ["Se", "8g", 0.1779, 0.0395, 0.25], ["Se", "16h", 0.1735, 0.3803, 0.0195]], "relaxed_in": "r²SCAN", "starting_structure": "a calculated one from the Materials Project"}, "values": {"has_imaginary_modes": true, "most_imaginary_frequency_cm-1": -79, "most_imaginary_at": "Γ", "highest_frequency_cm-1": 305, "optical_frequencies_at_gamma_cm-1": [-79, -41, -35, -33, 25, 37, 40, 51, 55, 55, 59, 59, 63, 67, 69, 73, 84, 86, 88, 88, 93, 95, 96, 102, 109, 110, 110, 111, 115, 118, 119, 119, 124, 125, 126, 126, 128, 129, 130, 136, 137, 140, 140, 145, 147, 148, 149, 152, 155, 156, 157, 158, 159, 162, 162, 165, 167, 171, 172, 175, 177, 180, 182, 182, 183, 184, 185, 185, 189, 192, 193, 194, 196, 196, 196, 198, 199, 200, 200, 202, 203, 203, 210, 211, 215, 218, 218, 220, 221, 226, 232, 234, 236, 240, 241, 242, 245, 247, 249, 250, 252, 260, 260, 265, 267, 272, 272, 273, 280, 284, 285, 293, 293, 293, 295, 304, 305], "frequencies_at_zone_boundary_cm-1": {"q = (1, 0, 0)": [-67, -41, -20, 12, 26, 32, 33, 36, 36, 36, 39, 40, 49, 55, 59, 69, 71, 74, 74, 82, 91, 93, 94, 96, 96, 104, 105, 107, 107, 111, 112, 116, 117, 117, 118, 119, 121, 122, 122, 123, 132, 134, 134, 136, 137, 140, 146, 147, 148, 148, 148, 150, 152, 157, 159, 160, 162, 165, 165, 171, 171, 177, 178, 180, 180, 181, 182, 183, 184, 184, 185, 186, 189, 189, 192, 194, 196, 196, 199, 201, 202, 203, 203, 206, 208, 210, 212, 212, 218, 218, 219, 222, 224, 231, 235, 235, 237, 240, 244, 245, 245, 251, 252, 252, 255, 263, 266, 269, 273, 273, 274, 280, 284, 286, 293, 294, 294, 295, 303, 304], "q = (1/2, 1/2, 0)": [-65, -65, -14, -10, 20, 27, 33, 36, 37, 37, 45, 49, 55, 58, 58, 61, 66, 67, 78, 82, 90, 91, 92, 95, 99, 100, 104, 108, 110, 111, 113, 116, 117, 118, 120, 120, 121, 122, 128, 130, 131, 131, 132, 137, 141, 142, 144, 147, 147, 150, 152, 153, 154, 155, 158, 159, 160, 161, 167, 171, 171, 174, 176, 177, 180, 181, 182, 184, 185, 188, 188, 189, 191, 192, 192, 192, 193, 193, 197, 198, 200, 203, 204, 207, 210, 211, 214, 215, 218, 218, 220, 220, 228, 234, 235, 235, 237, 238, 244, 245, 247, 247, 250, 251, 258, 260, 269, 270, 272, 273, 276, 277, 288, 288, 291, 292, 293, 294, 303, 304], "q = (0, 0, 1/2)": [-59, -59, -21, -21, 19, 19, 28, 28, 42, 42, 47, 47, 56, 56, 65, 65, 70, 70, 70, 70, 87, 87, 91, 91, 97, 97, 99, 99, 110, 110, 117, 117, 118, 118, 119, 119, 124, 124, 128, 128, 130, 130, 136, 136, 141, 141, 147, 147, 149, 149, 154, 154, 156, 156, 159, 159, 161, 161, 168, 168, 170, 170, 176, 176, 181, 181, 183, 183, 184, 184, 185, 185, 193, 193, 193, 193, 195, 195, 198, 198, 201, 201, 205, 205, 209, 209, 214, 214, 216, 216, 220, 220, 230, 230, 235, 235, 239, 239, 244, 244, 247, 247, 251, 251, 260, 260, 266, 266, 270, 270, 280, 280, 284, 284, 293, 293, 294, 294, 304, 304], "q = (1/2, 1/2, 1/2)": [-47, -47, -26, -26, 27, 27, 32, 32, 43, 43, 50, 50, 58, 58, 63, 63, 70, 70, 73, 73, 89, 89, 92, 92, 100, 100, 104, 104, 106, 106, 115, 115, 118, 118, 119, 119, 123, 123, 127, 127, 131, 131, 134, 134, 141, 141, 145, 145, 150, 150, 153, 153, 155, 155, 157, 157, 161, 161, 168, 168, 172, 172, 178, 178, 181, 181, 183, 183, 186, 186, 187, 187, 192, 192, 193, 193, 194, 194, 198, 198, 203, 203, 204, 204, 208, 208, 214, 214, 217, 217, 221, 221, 229, 229, 233, 233, 241, 241, 245, 245, 248, 248, 251, 251, 258, 258, 270, 270, 271, 271, 278, 278, 288, 288, 290, 290, 295, 295, 303, 303], "q = (1, 0, 1/2)": [-35, -35, -24, -24, 26, 26, 35, 35, 45, 45, 45, 45, 55, 55, 60, 60, 70, 70, 74, 74, 91, 91, 97, 97, 101, 101, 103, 103, 105, 105, 116, 116, 117, 117, 118, 118, 119, 119, 123, 123, 130, 130, 136, 136, 142, 142, 146, 146, 149, 149, 150, 150, 158, 158, 158, 158, 161, 161, 167, 167, 177, 177, 178, 178, 181, 181, 183, 183, 186, 186, 188, 188, 191, 191, 195, 195, 197, 197, 198, 198, 200, 200, 204, 204, 211, 211, 213, 213, 214, 214, 220, 220, 229, 229, 236, 236, 240, 240, 245, 245, 249, 249, 254, 254, 258, 258, 268, 268, 271, 271, 279, 279, 285, 285, 293, 293, 295, 295, 303, 303]}, "dispersion_cm-1": {"(ζ, 0, 0)": {"ζ = 0": [-79, -41, -35, -33, 0, 0, 0, 25, 37, 40, 51, 55, 55, 59, 59, 63, 67, "…", 293, 293, 293, 295, 304, 305], "ζ = 1/2*": [-73, -44, -32, 18, 20, 20, 26, 31, 40, 47, 48, 51, 53, 55, 59, "…", 292, 293, 294, 303, 304], "ζ = 1": [-67, -41, -20, 12, 26, 32, 33, 36, 36, 37, 39, 40, 49, 55, 59, "…", 294, 294, 295, 303, 304]}, "(0, ζ, 0)": {"ζ = 0": [-79, -41, -35, -33, 0, 0, 0, 25, 37, 40, 51, 55, 55, 59, 59, 63, 67, "…", 293, 293, 293, 295, 304, 305], "ζ = 1/2*": [-67, -62, -25, -8, 2, 27, 30, 32, 36, 42, 48, 48, 51, 57, 57, 64, "…", 293, 294, 295, 304, 304], "ζ = 1": [-67, -41, -20, 12, 26, 32, 33, 36, 36, 37, 39, 40, 49, 55, 59, "…", 294, 294, 295, 303, 304]}, "(0, 0, ζ)": {"ζ = 0": [-79, -41, -35, -33, 0, 0, 0, 25, 37, 40, 51, 55, 55, 59, 59, 63, 67, "…", 293, 293, 293, 295, 304, 305], "ζ = 1/4*": [-73, -43, -31, -29, -13, 15, 20, 34, 37, 41, 50, 51, 57, 58, 61, "…", 293, 293, 295, 304, 304], "ζ = 1/2": [-59, -59, -21, -21, 19, 19, 28, 28, 42, 42, 47, 47, 56, 56, 65, 65, 70, 70, 70, 70, 87, 87, 91, 91, 97, 97, 99, 99, 110, 110, "…", 280, 280, 285, 285, 293, 293, 294, 294, 304, 304]}}, "density_of_states": {"bin_width_cm-1": 20, "percent_of_modes": [1, 3, 5, 4, 5, 9, 7, 10, 7, 13, 9, 6, 7, 5, 5, 2], "percent_imaginary": 3.0}, "mean_frequency_cm-1": null, "zero_point_energy_meV_per_atom": null, "vibrational_entropy_J_per_K_mol_atoms": null, "isochoric_heat_capacity_J_per_K_mol_atoms": null}, "ground_state": {"method": "r²SCAN", "program": "our DFT code", "energy_above_hull_meV_per_atom": 60, "magnetic_order": "antiferromagnetic", "kind_of_order_is_decided_in_this_method": false}, "notes_on_the_results": {"notes": ["The imaginary modes weren't calculated again with more k-points, although too few can make one where the bands are steep.", "There are imaginary modes at 6 of the 6 wavevectors that were calculated. The lowest calculated mode is 79i cm⁻¹ at Γ. It has 52% of its kinetic energy on Se and 48% on Mo. Se moves furthest. So in r²SCAN the crystal would distort at 0 K, but that functional can invent such a mode in a magnetic metal. In our test it gave a stable ferromagnet (hcp Co) a mode of about 250i cm⁻¹ in two codes, where PBEsol has a real one at 266 cm⁻¹.", "The sums over the modes don't count as values, since they need every mode to be real. With every imaginary mode, which is 3.0% of all, taken as a real one of the same size, the sums over the zone give a mean frequency of 165 cm⁻¹, a zero-point energy of 30.7 meV per atom, and at 298 K an entropy of 35.4 and a heat capacity of 23.4 J/(K·mol of atoms). The lowest gap in the spectrum runs from 295 to 303 cm⁻¹.", "The forces are those of its calculated antiferromagnetic order at 0 K.", "The remaining notes are on the crystal's structure and ground state.", "Another structure of this formula, a measured one (COD 4327371) in space group P6_3/m, lies 8 meV per atom below the crystal.", "The magnetic order is undecided, since the lowest states are too close to rank with confidence. DFT often gives a metal weak moments that the real one lacks, so this one's may not be real."]}, "run_times": {"this_property": ["Our DFT code, r²SCAN single point, 154 runs (spin-polarised): from 6.8 min (40 atoms, 64 k-points) to 48 min (80 atoms, 32 k-points) on 16 vCPUs, summing to 57 h.", "phonopy, phonon spectrum and thermal properties from given force constants (40 atoms): 3 s on 4 vCPUs (Intel Xeon).", "phonopy, phonon density of states from given force constants (40 atoms): 2 s on 4 vCPUs (Intel Xeon).", "phonopy, phonon dispersion from given force constants (40 atoms): 2 s on 4 vCPUs (Intel Xeon).", "Together these used 913 vCPU-hours."]}}